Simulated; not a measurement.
{"formula": "K2Sc(CO3)(PO4)", "space_group": "P2_1/m", "property": "band gap", "method": {"name": "HSE06, without phonons or spin–orbit coupling, but for the values that name the coupling", "program": "dft"}, "notes": ["HSE06's band edges were sought on its k-mesh, at points where the ground state's bands lie at or near their edges, and where its own levels pointed to a narrower gap. So a place that symmetry doesn't fix is usually taken from those bands, and is only rough.", "Coordinates of k are in the reciprocal axes of the conventional cell."], "structure": {"cell": {"a": 5.623, "b": 6.823, "c": 9.801, "beta": 89.16}, "sites": [["K", "4f", 0.253, 0.0217, 0.2277], ["Sc", "2e", 0.2141, 0.25, 0.6329], ["C", "2e", 0.2611, 0.25, 0.8929], ["P", "2e", 0.722, 0.25, 0.4359], ["O", "2e", 0.0538, 0.25, 0.8352], ["O", "2e", 0.2909, 0.25, 0.0181], ["O", "2e", 0.4389, 0.25, 0.8041], ["O", "2e", 0.4511, 0.25, 0.4704], ["O", "2e", 0.8638, 0.25, 0.5701], ["O", "4f", 0.2165, 0.5639, 0.6457]], "relaxed_in": "r²SCAN", "starting_structure": "a calculated one from the Materials Project"}, "values": {"band_gap_eV": 6.53, "gap_type": "indirect, but nearly direct", "valence_top_at": "zone-boundary point k = (0.5, 0, 0)", "conduction_bottom_at": "near k = (0.5, 0.33, 0.5)", "least_direct_gap_eV": 6.56, "least_direct_gap_at": "near k = (0.5, 0.29, 0)", "band_gap_with_spin_orbit_eV": 6.53}, "ground_state": {"method": "r²SCAN", "program": "dft", "energy_above_hull_meV_per_atom": 35, "band_gap_eV": 5.03, "magnetic_order": "none"}, "notes_on_the_results": {"notes": ["Spin–orbit coupling doesn't change the gap in r²SCAN on this structure, and so is taken not to change HSE06's."], "on_the_method": {"known_error": "In our tests on 19 crystals other than halides to which it gave over 6 eV, HSE06 missed the measured gap, mostly an edge of absorption, by 0.65 eV on average, and was usually too narrow."}}, "run_times": {"this_property": ["HSE06 single point with band energies (24 atoms, 18 k-points, bands at 7 k-points): 22 s on 16 vCPUs (AMD EPYC).", "r²SCAN+SOC single point with band energies (24 atoms, 24 k-points, with a search for the band edges over many further k-points): 25 s on 16 vCPUs (AMD EPYC).", "Together these used 13 vCPU-minutes.", "Of these, the runs added for a study of the band edges with spin–orbit coupling (methods run: r²SCAN+SOC) used 6.7 vCPU-minutes.", "A calculation may also rest on runs that weren't added for it."]}}